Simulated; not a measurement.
{"material": "monolayer ZrSe₂ on Sb(0001)", "family": "contacts to monolayer semiconductors", "design": {"channel": "ZrSe2", "contact": "Sb", "face": null}, "system": "monolayer ZrSe₂ on Sb(0001)", "channel": "ZrSe₂", "contact": "Sb", "contact_structure": "arsenic type", "contact_face": "(0001)", "method": "One unstrained sheet on a slab of the contact, relaxed in r²SCAN+rVV10 by our DFT code, with 0.1 eV of Gaussian smearing, from a structure that the learned potential PET-MAD had chosen and relaxed. The free sheet's HSE06 band edges, with spin–orbit shifts from r²SCAN in VASP, are placed by the electrostatic potential at the sheet's innermost atoms. The values are the cells' weighted mean.", "check_against_measurements": {"summary": "Against published spectra of 18 monolayers on clean conductors (such as those of Bruix et al.), hole barriers were 0.20 eV off (root mean square, and 0.64 at worst), and the change from one channel to another 0.13 eV off, while three monolayer transistors' electron barriers (Xing et al. and Liu et al.) were 0.16 to 0.63 eV under the calculated ones. The change from one contact to another is much less sure: in those spectra it was 0.23 eV off, no better than predicting no change (0.20), and in devices, mostly of thicker flakes that were calculated as one sheet, it was 0.34 eV off against 0.42, a gain that rests on one laboratory's series, with only 5 of 14 large calculated changes measured at half their size or more. One more measured contact gave no result, as its relaxation didn't settle. A later comparison, with one spectrum each of MoSSe, WSSe, PtTe₂, phosphorene, arsenene and PbI₂ (such as that of Sakano et al.), was worse: their hole barriers were 0.38 eV off (0.73 for phosphorene), and a change of channel 0.41 eV, against 0.73 for predicting none. Beyond those, only the dichalcogenides of Mo and W, PtSe₂, InSe and GaSe were compared. The other properties, the metallic compounds and most of the other contacts weren't.", "properties": {"electron barrier": {"bar": "missed, with an error of 0.23 eV in a change of contact in spectra, against 0.20 for predicting no change, though it met the bar in devices and, over all the spectra, for a change of channel", "least_change_taken_as_resolved": "0.45 eV"}, "hole barrier": {"bar": "missed, with an error of 0.23 eV in a change of contact in spectra, against 0.20 for predicting no change, though it met the bar in devices and, over all the spectra, for a change of channel", "least_change_taken_as_resolved": "0.45 eV"}}, "failed": {"a barrier's change between two contacts, against spectra": "an error in a change of 0.23 eV, against a bar of 0.40 and 0.20 for predicting no change, though it beat that against devices"}}, "limits": "This is an ideal, clean and static contact to an undoped sheet, unlike a metal that is evaporated straight onto one. The free sheet's edges are moved rigidly, which leaves out the contact's screening of the gap and the mixing of their states. Barriers read from transistors can be far lower. Only Fe, Co and Ni have spin, and no charge density wave is looked for. The sheet can shift one thin slab's work function by up to about 0.3 eV.", "definitions": "The electron barrier is the sheet's conduction edge less the Fermi level, and the hole barrier the Fermi level less its valence edge. The spacing is between the two facing planes of atoms. The work of separation parts the two without letting either relax.", "free_sheet": {"lattice_A": [3.792, 3.792], "ionisation_energy_eV": 6.015, "electron_affinity_eV": 4.972}, "values": {"electron_barrier_eV": 0.212, "hole_barrier_eV": 0.83, "work_function_of_slab_underside_eV": 4.428, "vacuum_level_change_on_adding_sheet_eV": 0.709, "rigid_work_of_separation_J_per_m2": 0.264, "spacing_between_outer_planes_A": 3.296}, "cells": [{"contact_thickness": "6 planes", "contact_strains": [0.0119, 0.0119], "area_A2": 49.82, "weight": 0.5, "values": {"electron_barrier_eV": 0.212, "hole_barrier_eV": 0.831, "work_function_of_slab_underside_eV": 4.421, "vacuum_level_change_on_adding_sheet_eV": 0.714, "rigid_work_of_separation_J_per_m2": 0.263, "spacing_between_outer_planes_A": 3.287}, "largest_force_eV_per_A": 0.003, "structure_from_learned_potential": {"cell_A": [[7.585, 0.0, 0.0], [-3.792, 6.568, 0.0], [0.0, 0.0, 29.459]], "symbols": ["Zr", "Se", "Se", "Zr", "Se", "Se", "Zr", "Se", "Se", "Zr", "Se", "Se", "Sb", "Sb", "Sb", "Sb", "Sb", "Sb", "Sb", "Sb", "Sb", "Sb", "Sb", "Sb", "Sb", "Sb", "Sb", "Sb", "Sb", "Sb"], "positions_A": [[2.919, 3.041, 20.905], [2.917, 5.239, 22.451], [4.811, 4.143, 19.301], [1.013, 6.33, 20.905], [1.021, 8.523, 22.459], [2.898, 7.442, 19.324], [6.702, 3.052, 20.9], [6.7, 5.242, 22.454], [8.624, 4.137, 19.335], [4.804, 6.328, 20.89], [4.81, 8.52, 22.446], [6.701, 7.414, 19.31], [0.014, -0.036, 16.103], [3.808, 2.21, 16.125], [-0.042, 4.382, 16.107], [1.266, 2.188, 14.658], [5.048, 4.365, 14.582], [1.259, 6.568, 14.648], [2.528, 4.379, 12.317], [-1.264, 6.568, 12.317], [6.32, 2.19, 12.317], [3.792, 6.568, 10.837], [3.792, 2.19, 10.837], [0.0, 4.379, 10.837], [1.264, 2.19, 8.478], [5.056, 4.379, 8.478], [1.264, 6.568, 8.478], [2.528, 4.379, 7.0], [-1.264, 6.568, 7.0], [6.32, 2.19, 7.0]]}, "structure_after_dft": {"cell_A": [[7.585, 0.0, 0.0], [-3.792, 6.568, 0.0], [0.0, 0.0, 29.459]], "symbols": ["Zr", "Se", "Se", "Zr", "Se", "Se", "Zr", "Se", "Se", "Zr", "Se", "Se", "Sb", "Sb", "Sb", "Sb", "Sb", "Sb", "Sb", "Sb", "Sb", "Sb", "Sb", "Sb", "Sb", "Sb", "Sb", "Sb", "Sb", "Sb"], "positions_A": [[2.925, 3.048, 20.932], [2.918, 5.24, 22.49], [4.817, 4.148, 19.336], [1.019, 6.336, 20.924], [1.02, 8.525, 22.496], [2.906, 7.444, 19.358], [6.708, 3.057, 20.936], [6.706, 5.245, 22.494], [8.618, 4.142, 19.365], [4.809, 6.334, 20.932], [4.815, 8.523, 22.49], [6.703, 7.42, 19.343], [0.018, -0.04, 16.062], [3.816, 2.214, 16.076], [-0.046, 4.388, 16.054], [1.268, 2.189, 14.598], [5.047, 4.37, 14.508], [1.266, 6.572, 14.584], [2.528, 4.379, 12.278], [-1.264, 6.568, 12.278], [6.32, 2.19, 12.278], [3.792, 6.568, 10.8], [3.792, 2.19, 10.8], [0.0, 4.379, 10.8], [1.264, 2.19, 8.518], [5.056, 4.379, 8.518], [1.264, 6.568, 8.518], [2.528, 4.379, 7.02], [-1.264, 6.568, 7.02], [6.32, 2.19, 7.02]]}}, {"contact_thickness": "8 planes", "contact_strains": [0.0119, 0.0119], "area_A2": 49.82, "weight": 0.5, "values": {"electron_barrier_eV": 0.213, "hole_barrier_eV": 0.829, "work_function_of_slab_underside_eV": 4.434, "vacuum_level_change_on_adding_sheet_eV": 0.705, "rigid_work_of_separation_J_per_m2": 0.264, "spacing_between_outer_planes_A": 3.305}, "largest_force_eV_per_A": 0.006, "structure_from_learned_potential": {"cell_A": [[7.585, 0.0, 0.0], [-3.792, 6.568, 0.0], [0.0, 0.0, 33.326]], "symbols": ["Zr", "Se", "Se", "Zr", "Se", "Se", "Zr", "Se", "Se", "Zr", "Se", "Se", "Sb", "Sb", "Sb", "Sb", "Sb", "Sb", "Sb", "Sb", "Sb", "Sb", "Sb", "Sb", "Sb", "Sb", "Sb", "Sb", "Sb", "Sb", "Sb", "Sb", "Sb", "Sb", "Sb", "Sb"], "positions_A": [[-0.353, 0.991, 24.758], [-0.353, 3.179, 26.32], [1.542, 2.09, 23.166], [-2.253, 4.274, 24.773], [-2.249, 6.473, 26.316], [-0.361, 5.389, 23.2], [3.436, 0.998, 24.765], [3.437, 3.185, 26.326], [5.35, 2.091, 23.177], [1.539, 4.271, 24.767], [1.545, 6.472, 26.31], [3.433, 5.353, 23.191], [0.021, 0.024, 19.964], [3.766, 2.188, 19.976], [0.019, 4.34, 19.963], [1.276, 2.181, 18.436], [5.058, 4.37, 18.5], [1.266, 6.565, 18.505], [2.528, 4.379, 16.171], [-1.264, 6.568, 16.171], [6.32, 2.19, 16.171], [3.792, 6.568, 14.693], [3.792, 2.19, 14.693], [0.0, 4.379, 14.693], [1.264, 2.19, 12.301], [5.056, 4.379, 12.301], [1.264, 6.568, 12.301], [2.528, 4.379, 10.825], [-1.264, 6.568, 10.825], [6.32, 2.19, 10.825], [3.792, 6.568, 8.481], [3.792, 2.19, 8.481], [0.0, 4.379, 8.481], [1.264, 2.19, 7.0], [5.056, 4.379, 7.0], [1.264, 6.568, 7.0]]}, "structure_after_dft": {"cell_A": [[7.585, 0.0, 0.0], [-3.792, 6.568, 0.0], [0.0, 0.0, 33.326]], "symbols": ["Zr", "Se", "Se", "Zr", "Se", "Se", "Zr", "Se", "Se", "Zr", "Se", "Se", "Sb", "Sb", "Sb", "Sb", "Sb", "Sb", "Sb", "Sb", "Sb", "Sb", "Sb", "Sb", "Sb", "Sb", "Sb", "Sb", "Sb", "Sb", "Sb", "Sb", "Sb", "Sb", "Sb", "Sb"], "positions_A": [[-0.352, 0.992, 24.776], [-0.358, 3.18, 26.337], [1.538, 2.091, 23.18], [-2.252, 4.277, 24.766], [-2.251, 6.469, 26.334], [-0.359, 5.385, 23.208], [3.436, 1.003, 24.775], [3.437, 3.184, 26.339], [5.344, 2.088, 23.188], [1.536, 4.275, 24.778], [1.541, 6.47, 26.333], [3.43, 5.358, 23.2], [0.026, 0.036, 19.888], [3.757, 2.198, 19.9], [0.016, 4.336, 19.879], [1.275, 2.186, 18.331], [5.053, 4.379, 18.408], [1.263, 6.573, 18.422], [2.528, 4.379, 16.091], [-1.264, 6.568, 16.091], [6.32, 2.19, 16.091], [3.792, 6.568, 14.606], [3.792, 2.19, 14.606], [0.0, 4.379, 14.606], [1.264, 2.19, 12.36], [5.056, 4.379, 12.36], [1.264, 6.568, 12.36], [2.528, 4.379, 10.876], [-1.264, 6.568, 10.876], [6.32, 2.19, 10.876], [3.792, 6.568, 8.589], [3.792, 2.19, 8.589], [0.0, 4.379, 8.589], [1.264, 2.19, 7.09], [5.056, 4.379, 7.09], [1.264, 6.568, 7.09]]}}], "notes_on_the_results": {"notes": ["in the slab's own method the sheet's conduction edge lies at +0.04 eV from the Fermi level, so with 0.1 eV of smearing electrons enter that band and hold the Fermi level there; the electron barrier then mostly shows how far the two methods' edges differ"]}, "run_times": ["starting structure from the learned potential PET-MAD, 2 runs (30 to 36 atoms): 21 to 25 s each on 16 vCPUs (AMD EPYC).", "r²SCAN+rVV10 relaxation in our DFT code, 2 runs (30 to 36 atoms): 83 to 113 s each on 16 vCPUs (AMD EPYC).", "r²SCAN+rVV10 single point in our DFT code, 2 runs (30 to 36 atoms): 85 to 132 s each on 16 vCPUs (AMD EPYC, Intel Xeon).", "r²SCAN+rVV10 single points on the whole and its two parts in our DFT code, 2 runs (30 to 36 atoms): 47 to 55 s each on 16 vCPUs (AMD EPYC)."]}